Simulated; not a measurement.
{"property": "capture of carriers at a defect's level", "host": "monoclinic HfO₂", "formula": "HfO2", "space_group": "P2_1/c", "defect": "N on a site of O next to Y on a site of Hf", "symbol": "N_O–Y_Hf", "level": "(+2/+1)", "lies_on": "site 2 of O's 2 kinds (3 Hf at a mean 2.08 Å in the crystal)", "series": ["Capture at the levels of N_O–Y_Hf in monoclinic HfO₂", "Capture at the (+2/+1) level of N_O in monoclinic HfO₂, alone and with a neighbouring defect", "Capture at the (+2/+1) level of Y_Hf in monoclinic HfO₂, alone and with a neighbouring defect"], "method": "Every value is calculated by DFT, and not measured, in our plane-wave PAW DFT code. Each is under its method's name: the screened hybrid HSE06; DD-r²SCAN, which is r²SCAN with a share of 1/ε∞ = 0.22 of unscreened exact exchange; the middle-range hybrid HISS; or plain r²SCAN, whose gap is too narrow. The cell has 144 sites, on r²SCAN's lattice, with one mean-value k-point and smooth cutoffs centred on 510 eV (HSE06 and HISS) and 540 eV (DD-r²SCAN and r²SCAN). Each charge's start came from a search of many sites, shapes and spins in r²SCAN and HSE06, on an earlier build. HSE06 relaxed those starts. To find two states that a downhill path joins, one charge's structure is then given the other charge and relaxed. Each method relaxed both states at those spins, and followed each along the line through the minima, with closed shells kept unpolarised. Lower electronic states were searched for at both minima's structures, and not at the other points. The points take a looser SCF tolerance than the default, which moved a test's energy by under 0.2 meV. Where the carrier leaves its orbital on the defect, the difference of the two curves is extended as a straight line. Levels have Kumagai and Oba's correction (Phys. Rev. B 89, 195205), and count from that method's own band edges. The ions beyond the cell are added, as a second vibration that a point charge displaces, to the relaxation energies, Huang–Rhys factors, light, barriers and cross-sections. Cross-sections follow Alkauskas, Yan and Van de Walle (Phys. Rev. B 90, 075202), on each method's anharmonic curves. All take HSE06's electron–phonon coupling with the bands within 26 meV of the edge, uncorrected for the cell's charge, and a point charge's Sommerfeld factor at HSE06's harmonic mean mass. That analysis is by our own code. There is no spin–orbit coupling, dispersion term, vibrational entropy or narrowing of the gap by vibrations.", "lab_check": {"result": "This kind missed most of the marks that were set before it was compared with measurements. Only its levels passed. The figures are HSE06's, mostly for Si, Ge and GaN, and no gate oxide or silicon nitride was checked.", "levels": "Passed in HSE06 and DD-r²SCAN, and missed in the other two. 55 of 57 were found, and missed by 0.13 eV on average (10% of the gap), and by up to 0.67. DD-r²SCAN's missed by 0.13, HISS's by 0.18 and r²SCAN's by 0.28. Differences within a host missed by 0.14 eV, which is 90% of their mean size, though those over 0.2 eV had the right sign in 93% of pairs. The only three in oxides (Ga₂O₃ and ZnO) were all about 0.4 eV too shallow (34 to 71% of their depth). HSE06's gaps of GaN and AlN are 8% too narrow, and the other hybrids' 5 to 16% too wide. Oxides' gaps may be further off.", "relaxation_energies": "Missed. 20 were too large by 0.17 eV on average (53% of the measured mean), as an offset and not a factor, and the other hybrids' were larger still. In GaN about 0.07 eV of that comes from how the measured ones are defined. Changes within a host were good to 28%, and those over 0.1 eV had the right sign in 96% of pairs. Ten phonon energies were 37% too low, largely as they leave out the ions beyond the cell.", "light": "Missed. All 16 energies were too low, by 0.45 eV on average (17%; DD-r²SCAN's missed by 12% and HISS's by 11%) and by up to 1.3 in ZnO, though changes over 0.2 eV within a host all had the right sign. Ten widths in GaN were within 11% on average, but their order was unreliable.", "cross_sections": "Missed badly. 30 of 44 got a value. The 16 that release under three times their relaxation energy were off by a median factor of 10, and by up to 10⁵. The other 14 were off by a median factor of about 6,000, and by up to 10¹⁰ or more, nearly all too low, as were all 7 at attractive centres.", "barriers": "Missed. The cross-sections' own had a value for only 11, which missed by 0.02 eV on average, or as much as their size. Of the 16 classical barriers on the curves, 8 were under 0.1 eV, and the rest were 0.12 to 2.3 eV. So a high barrier or a small cross-section here doesn't show that the real capture is slow."}, "known_error": "A random sample, of 69 levels of 25 defects, was repeated in HSE06 in a cell about twice as large, at one k-point. In gaps over 2 eV the levels moved by 0.3% of the gap on average, the relaxation energies by 1.5% of their mean and the barriers by 5% of theirs. In narrower gaps those were 1.3%, 7% and 27%, the last mostly in a few cases. Cross-sections typically moved under twofold, but at worst by over 10⁵ (in Ge). By the later, fuller set of those repeats, about one in nine distances between the minima, and one in seven Huang–Rhys factors, moved by 10% or more. Searching 26 crossings in all coordinates changed their barriers by about 20% of their mean, and lowered 5 by over 0.1 eV. In a small cell, VASP's HSE06 repeated 172 sums of the two relaxation energies to 0.3% of their mean in the wider gaps, and to 0.5% in the narrower. In one more it ended in another electronic state, and was 55% higher. A barrier that rests on an extended curve is rough. Searching 61 defects again, with three times the random moves, found a lower state at 7 of their 183 stable charges (4%).", "definitions": "Q is the mass-weighted distance along the straight line from the higher charge's minimum (x = 0) to the lower's (x = 1). A charge's relaxation energy is its energy at the other's structure above its own minimum. Its phonon energy is from the cell's curvature along Q about that minimum, and its Huang–Rhys factor counts the phonons in its relaxation. A barrier on the curves is the least classical energy at which the two states meet, with the carrier at its band's edge. Tunnelling or a crossing off the line can make a real activation energy far lower, and a repulsive centre's field adds to it. Marcus's is (released − λ)²/4λ, for the mean relaxation energy λ, where the two are within twofold. A capture is inverted if it releases more than the final charge's relaxation energy. Light's energies are vertical ones, between the level and that band's edge. They're given where they lie in the gap and both charges keep the carrier on the defect, and don't show that it glows. A width is at half height, for a Gaussian. It takes one vibration along the line for all those in the cell, and so is narrower than they would give wherever soft and stiff ones both take part. A cross-section is for direct capture by many phonons alone, into one final structure, and is the coefficient over √(3kT/m), with the density-of-states mass. It leaves out capture through excited or hydrogen-like states, other vibrations, Auger capture and light, so a real one can be far larger. The carrier is taken to be in its band, though many oxides trap holes by themselves. A host's atom between the sites, with an empty site beside it, has sometimes just swung aside by about 1 Å, with its bonds whole. A small v is a vacancy.", "notes_with_values_in_HSE06_unless_they_name_another_method": ["In this host HSE06 traps a hole with no defect, about 0.11 eV from its band's edge. So a defect binds one only by as much as its level is deeper than that.", "Some of these results are doubtful; see the notes after them."], "band_gap_eV": {"HSE06": 5.72, "DD-r²SCAN": 6.58, "HISS": 6.58, "r²SCAN": 4.59}, "level_above_valence_band_eV": {"HSE06": 1.67, "DD-r²SCAN": 1.9, "HISS": 2.11, "r²SCAN": 0.8}, "distance_between_the_minima_u½Å": {"HSE06": 5.23, "DD-r²SCAN": 5.24, "HISS": 5.35, "r²SCAN": 4.99}, "longest_move_of_an_atom_Å": {"HSE06": 0.77, "DD-r²SCAN": 0.77, "HISS": 0.8, "r²SCAN": 0.72}, "part_of_each_relaxation_energy_from_ions_beyond_the_cell_eV": 0.28, "states": [{"charge": 2, "net_spin_μB": 0, "structure_in_HSE06": "One Y lies on a 7-fold site of Hf, with 6 O at 2.14 to 2.28 Å and 1 N at 2.69 Å. One N lies 0.95 Å from a 3-fold site of O, with 2 O at 1.42 to 1.47 Å, 2 Hf at 2.21 to 2.41 Å and 1 Y at 2.69 Å. One O lies between the sites, with 1 N at 1.42 Å, 1 Hf at 2.16 Å, 1 Y at 2.28 Å and 3 O at 2.35 to 2.64 Å. A 3-fold site of O is empty, 2.18 Å from the Y, 2.44 Å from the N and 1.07 Å from the O.", "relaxation_energy_eV": {"HSE06": 1.81, "DD-r²SCAN": 1.87, "HISS": 2.13, "r²SCAN": 1.29}, "phonon_energy_meV": {"HSE06": 60, "DD-r²SCAN": 59, "HISS": 66, "r²SCAN": 50}, "Huang_Rhys_factor": {"HSE06": 29.0, "DD-r²SCAN": 30.0, "HISS": 31.0, "r²SCAN": 24.0}}, {"charge": 1, "net_spin_μB": 1, "structure_in_HSE06": "One Y lies on a 7-fold site of Hf, with 6 O at 2.13 to 2.29 Å and 1 N at 2.43 Å. One N lies 0.67 Å from a 3-fold site of O, with 1 O at 1.36 Å, 2 Hf at 2.22 to 2.25 Å and 1 Y at 2.43 Å. One O lies between the sites, with 1 N at 1.36 Å, 1 Hf at 2.19 Å, 1 Y at 2.27 Å and 3 O at 2.60 to 2.81 Å. A 3-fold site of O is empty, 2.22 Å from the Y, 2.35 Å from the N and 1.07 Å from the O.", "relaxation_is_a_rough_one_from_an_extended_curve_in": "r²SCAN", "relaxation_energy_eV": {"HSE06": 3.95, "DD-r²SCAN": 4.26, "HISS": 4.39, "r²SCAN": 3.94}, "phonon_energy_meV": {"HSE06": 33, "DD-r²SCAN": 33, "HISS": 34, "r²SCAN": 32}, "Huang_Rhys_factor": {"HSE06": 120.0, "DD-r²SCAN": 120.0, "HISS": 120.0, "r²SCAN": 120.0}}], "electron_capture": {"reaction": "N_O–Y_Hf(+2) + e⁻ → N_O–Y_Hf(+1)", "centre": "attractive", "energy_released_eV": {"HSE06": 4.05, "DD-r²SCAN": 4.68, "HISS": 4.46, "r²SCAN": 3.79}, "barrier_rests_on_an_extended_curve_in": "HSE06, DD-r²SCAN, HISS and r²SCAN", "barrier_on_the_curves_eV": {"HSE06": 0.01, "DD-r²SCAN": 0.0, "HISS": 0.02, "r²SCAN": 0.0}, "emitted_light_eV": {"HSE06": 0.1, "DD-r²SCAN": 0.42, "HISS": 0.07}, "absorbed_light_that_frees_the_carrier_eV": {"DD-r²SCAN": 6.55}, "doubts_on_the_cross_section": "A value over 2.7e-14 cm² passes what s-wave scattering allows at 300 K, so it only shows that the capture is very fast.", "direct_multiphonon_cross_section_at_300_K_cm²": {"HSE06": 2e-13, "DD-r²SCAN": 2.5e-13, "HISS": 1.3e-13, "r²SCAN": 2.1e-13}, "its_range_among_the_hybrids_in_decades": 0.3, "in_HSE06": {"coupling_eV_per_u½Å": 0.017, "coupling_taken_at": "N_O–Y_Hf(+1)", "Sommerfeld_factor_at_300_K": 21.0, "coefficient_at_300_K_cm³_per_s": 1.9e-06, "cross_section_cm²": {"150 K": 4.4e-13, "450 K": 1.3e-13}, "its_activation_energy_near_300_K_eV": -0.03}}, "hole_capture": {"reaction": "N_O–Y_Hf(+1) + h⁺ → N_O–Y_Hf(+2)", "centre": "repulsive", "energy_released_eV": {"HSE06": 1.67, "DD-r²SCAN": 1.9, "HISS": 2.11, "r²SCAN": 0.8}, "barrier_on_the_curves_eV": {"HSE06": 0.01, "DD-r²SCAN": 0.0, "HISS": 0.0}, "absorbed_light_that_frees_the_carrier_eV": {"HSE06": 5.62, "DD-r²SCAN": 6.16, "HISS": 6.5}, "no_cross_section": "No usable electron–phonon coupling was obtained."}, "agreement_between_methods": {"the_level_lies": {"in the gap's lower half": "HSE06, DD-r²SCAN, HISS and r²SCAN"}, "the_lower_barrier_on_the_curves_is": {"neither, within 0.05 eV or both too high": "HSE06, DD-r²SCAN and HISS", "the electron's": "r²SCAN"}, "the_electron's_capture_is": {"inverted": "HSE06, DD-r²SCAN and HISS", "not inverted": "r²SCAN"}, "the_hole's_capture_is": {"not inverted": "HSE06, HISS and r²SCAN", "inverted": "DD-r²SCAN"}, "range_of_λ_among_the_hybrids_as_percent_of_its_mean": 12}, "atoms_in_HSE06": {"orbital_that_takes_the_carrier": "By Löwdin's projections at x = 0.43 and one k-point, which can make like atoms differ, it has 46% on N1 (mostly p), 23% on O2 (mostly p) and 10% on O1 (mostly p), and 1% on the half of the atoms that is furthest from the defect.", "bonds_and_near_distances_that_change_most_Å_from_+2_to_+1": ["O2–N1 1.471 → 2.559", "Hf6–O2 2.401 → 2.031", "Hf5–O2 2.427 → 2.131", "Y1–N1 2.690 → 2.428", "Hf4–N1 2.410 → 2.248", "Hf6–O10 2.110 → 2.257"], "columns": "atom | place at x = 0, in Å from the defect's middle | move to x = 1, in Å | moments at x = 0 and 1, in μB | Bader charges likewise", "nearest_atoms": ["Y1 | -0.94 -1.28 -0.36 | -0.02 -0.05 -0.03 | 0.00 0.06 | 2.26 2.24", "N1 | 0.33 0.32 1.40 | -0.09 -0.34 -0.13 | 0.00 0.59 | -0.29 -0.57", "O1 | 0.32 0.59 0.01 | -0.01 -0.08 0.01 | 0.00 0.18 | -0.92 -0.88", "O2 | 0.54 1.58 2.12 | -0.18 0.59 0.46 | 0.00 0.04 | -0.94 -1.34", "O3 | 0.96 -2.16 0.03 | 0.00 -0.06 -0.05 | 0.00 0.02 | -1.38 -1.37", "O4 | -1.62 -2.68 -1.83 | -0.02 -0.04 -0.02 | 0.00 0.00 | -1.41 -1.41", "Hf1 | 2.14 1.50 -0.70 | -0.01 0.00 0.01 | 0.00 0.01 | 2.77 2.76", "Hf2 | -1.55 1.04 2.29 | 0.15 0.04 -0.01 | 0.00 0.01 | 2.70 2.75", "O5 | -2.03 -2.75 0.90 | -0.01 -0.01 0.00 | 0.00 0.00 | -1.41 -1.41", "O6 | -1.88 -0.03 -2.00 | 0.00 -0.02 -0.01 | 0.00 0.00 | -1.42 -1.42", "O7 | -2.48 -0.02 0.75 | 0.02 0.02 -0.01 | 0.00 0.01 | -1.41 -1.42", "Hf3 | -0.52 1.11 -3.08 | 0.00 -0.01 0.00 | 0.00 0.00 | 2.75 2.74", "O8 | 1.23 1.99 -2.54 | -0.01 0.01 0.01 | 0.00 0.00 | -1.37 -1.38", "Hf4 | 1.74 -1.59 1.85 | -0.01 -0.03 -0.04 | 0.00 0.02 | 2.73 2.72", "Hf5 | 1.16 1.34 4.46 | -0.02 0.10 -0.03 | 0.00 0.00 | 2.77 2.78", "Hf6 | 1.65 3.68 1.76 | -0.08 -0.05 0.08 | 0.00 0.00 | 2.77 2.77", "O9 | -0.18 4.54 1.65 | 0.04 0.18 -0.11 | 0.00 0.00 | -1.36 -1.36", "O10 | 2.68 5.16 0.67 | 0.01 0.02 -0.02 | 0.00 0.00 | -1.39 -1.41"]}, "curves_in_HSE06": {"columns": "x | Q in u½Å | the cell's energy in eV above its own minimum, of N_O–Y_Hf(+2) | of N_O–Y_Hf(+1). Brackets mark a point that the curve leaves out, as one charge's electrons are changing their state there or before it, and a dash one that wasn't obtained.", "points": ["-0.34 | -1.77 | 2.678 | (6.538)", "-0.27 | -1.43 | 1.456 | (5.311)", "-0.20 | -1.03 | 0.619 | (4.452)", "-0.16 | -0.83 | 0.363 | (4.181)", "0.00 | 0.00 | 0.000 | (3.666)", "0.14 | 0.75 | 0.138 | 2.991", "0.29 | 1.49 | 0.392 | 2.015", "0.43 | 2.24 | 0.646 | 1.235", "0.57 | 2.99 | 0.872 | 0.675", "0.71 | 3.74 | 1.080 | 0.294", "0.86 | 4.48 | 1.291 | 0.073", "1.00 | 5.23 | 1.530 | 0.000", "1.20 | 6.27 | 1.945 | 0.134", "1.42 | 7.43 | 2.578 | 0.590", "1.65 | 8.65 | (3.478) | 1.389", "1.90 | 9.96 | (4.728) | 2.588"]}, "host_crystal": {"primitive_cell_Å": ["5.1136 0.0000 -0.0068", "0.0000 5.1816 0.0000", "-0.8647 0.0000 5.2237"], "supercell_matrix": [[-1, 2, -1], [1, 2, 1], [2, -1, -1]], "nearest_image_Å": 12.4, "means_over_directions_in_r²SCAN": {"optical_permittivity": 4.55, "static_permittivity": 17.6, "mean_longitudinal_optical_phonon_meV": 83}, "masses_of_one_band_and_valley_in_HSE06": {"electron": {"density_of_states": 1.6, "harmonic_mean": 1.3}, "hole": {"density_of_states": 3.1, "harmonic_mean": 2.7}}}, "notes_on_the_results": {"notes_with_values_in_HSE06_unless_they_name_another_method": ["At the other charge's structure N_O–Y_Hf(+2) has a lower electronic state than the one whose values are given: by 0.44 eV in HSE06 (net spin 2 μB), 0.64 eV in DD-r²SCAN (net spin 2 μB), 0.66 eV in HISS (net spin 2 μB) and 0.28 eV in r²SCAN (net spin 2 μB).", "In HSE06, DD-r²SCAN and HISS the carrier changes its orbital on the defect between the minima. The curves keep to one orbital, so barriers beyond that change are less sure.", "In HSE06, DD-r²SCAN, HISS and r²SCAN an atom moves by over 0.6 Å, so one straight vibration describes the change only roughly."]}, "run_times": ["HSE06 relaxation and search for lower electronic states in our DFT code, 3 runs (144 atoms): 37 to 62 s each on one H100.", "HSE06 in our DFT code: both charges' relaxations, the points of both curves, and the searches for lower electronic states (144 atoms): 382 s on one H100.", "HSE06 relaxation of the perfect supercell, and band edges in the primitive cell, in our DFT code (144 atoms): 19 s on one H200.", "HSE06 electron–phonon couplings with the band edges in our DFT code (144 atoms): 185 s on one H100.", "DD-r²SCAN in our DFT code: both charges' relaxations, the points of both curves, and the searches for lower electronic states (144 atoms): 452 s on one H100.", "DD-r²SCAN relaxation of the perfect supercell, and band edges in the primitive cell, in our DFT code (144 atoms): 17 s on one H200.", "HISS in our DFT code: both charges' relaxations, the points of both curves, and the searches for lower electronic states (144 atoms): 510 s on one H100.", "HISS relaxation of the perfect supercell, and band edges in the primitive cell, in our DFT code (144 atoms): 49 s on one H200.", "r²SCAN in our DFT code: both charges' relaxations, the points of both curves, and the searches for lower electronic states (144 atoms): 2,140 s on 32 vCPUs (Intel Xeon Platinum 8488C).", "r²SCAN relaxation of the perfect supercell, and band edges in the primitive cell, in our DFT code (144 atoms): 20 s on 32 vCPUs (AMD EPYC)."]}